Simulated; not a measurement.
{"formula": "Y2Pd8As", "space_group": "P4/mmm", "property": "electric field gradients and quadrupole couplings", "method": {"name": "r²SCAN", "program": "dft", "known_error": "In our tests on 74 crystals, 83 quadrupole couplings of various elements lay typically 10% from the measured ones, and within 25% four times in five, though small ones can be far off."}, "notes": ["The gradients are for atoms at rest. Vzz is the tensor's principal value of largest size. A coupling is the size of eQVzz/h, for the isotope's tabulated quadrupole moment Q (Stone, IAEA, INDC(NDS)-0833, 2021). A site's number counts its element's sites in the structure's order."], "caution": "Some of these results are doubtful; see the notes after them.", "structure": {"cell": {"a": 4.092, "c": 11.147}, "sites": [["Y", "2g", 0, 0, 0.3193], ["Pd", "2e", 0, 0.5, 0.5], ["Pd", "2h", 0.5, 0.5, 0.3175], ["Pd", "4i", 0, 0.5, 0.1311], ["As", "1c", 0.5, 0.5, 0]], "relaxed_in": "r²SCAN", "starting_structure": "a guess, made by putting other elements into another crystal's structure, and relaxing or resizing it with learned potentials"}, "values": {"sites": {"Y": {"Vzz_1e21_V_per_m2": -0.03}, "Pd1": {"Vzz_1e21_V_per_m2": null}, "Pd2": {"Vzz_1e21_V_per_m2": null}, "Pd3": {"Vzz_1e21_V_per_m2": null}, "As": {"Vzz_1e21_V_per_m2": 4.08, "asymmetry": 0.0, "Vzz_axis": "along c", "isotope": "75As", "quadrupole_coupling_size_MHz": 30.7, "highest_NQR_line_MHz": 15.4}}}, "ground_state": {"method": "r²SCAN", "program": "dft", "energy_above_hull_meV_per_atom": 0, "magnetic_order": "none"}, "notes_on_the_results": {"notes": ["In 10²¹ V/m², Vzz comes out as −11.1 (asymmetry 0.40) at Pd1, −9.11 (asymmetry 0.00) at Pd2 and −1.5 (asymmetry 0.06) at Pd3. That isn't given as a value, since it's what is left of large parts that cancel, on which our codes have disagreed.", "By Löwdin's projections, As's p orbital along the axis of Vzz holds 1.14 electrons, and the two across it 1.19 each on average. These counts move charge from anions to cations, so they compare only between sites with like neighbours, and to about 0.03 electron. In our tests an imbalance of under 0.2 electron followed the gradient poorly.", "At Y, a coarser mesh of k-points may change the gradient by up to a quarter, or by 0.04 × 10²¹ V/m² where it is small.", "At Y the asymmetry comes out as 0.00. Only Vzz is given as a value, and it shows only that the gradient is near zero, since in a metal so small a one may be mostly the k-mesh's noise."]}, "run_times": {"this_property": ["r²SCAN single point with electric field gradients (11 atoms, 968 k-points): 11 s on 16 vCPUs (AMD EPYC).", "r²SCAN single point with electric field gradients (11 atoms, 432 k-points): 17 s on 4 vCPUs (AMD EPYC).", "r²SCAN single point (11 atoms, 432 k-points): 29 s on 4 vCPUs (AMD EPYC).", "Together these used 6.0 vCPU-minutes."]}}